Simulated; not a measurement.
{"formula": "Nb15MoO41", "space_group": "C2", "property": "surface energy and work function", "of": {"face": "(0 0 1)", "terminations": ["O, with O at 0.25 Å and Nb at 0.78 Å beneath it as cut", "O, with Nb at 0.50 Å and O at 0.77 Å beneath it as cut"]}, "method": {"name": "r²SCAN on a slab", "program": "dft", "known_error": "In our r²SCAN tests on four faces of Fe and Ni, work functions were 0.25 to 1.0 eV too low, and Fe's mean surface energy matched measurement; other magnets' are untested."}, "notes": ["The slab was started in the crystal's magnetic order, and no other was tried at the face.", "The surface stress is rough: in our test on one face of a metal, it went from 0.8 to 1.9 N/m with the mesh and the thickness.", "The cut parts a slightly buckled plane of atoms, and a face that ends in the whole plane can have very different values.", "The cut breaks 11.6 Nb–O (1.81 to 2.31 Å) bonds per nm², for the two new faces together.", "The slab's two sides differ, so its energy and stress are their means, and any pair of numbers is in the order of the terminations.", "The slab is bare and stoichiometric. A learned potential (PET-OMat) chose its cut and starting positions, from which r²SCAN relaxed it, with its middle held. A reconstruction may have been missed, and no other thickness was tried.", "The remaining notes are on the crystal's structure and ground state.", "Without a U, r²SCAN can turn an insulating oxide or halide with moments into a metal.", "r²SCAN can give a metal moments that are too large, or that the real one lacks, and can choose the wrong order."], "caution": "Some of these results are doubtful; see the notes after them.", "structure": {"cell": {"a": 22.409, "b": 3.837, "c": 20.352, "beta": 114.57}, "sites": [["Nb", "2a", 0, 0, 0], ["Nb", "4c", 0.0029, 0.9735, 0.269], ["Nb", "4c", 0.0992, 0.4772, 0.686], ["Nb", "4c", 0.1341, 0.9367, 0.1941], ["Nb", "4c", 0.1309, 0.9723, 0.9248], ["Nb", "4c", 0.1391, 0.9635, 0.4635], ["Nb", "4c", 0.2295, 0.468, 0.61], ["Nb", "4c", 0.2351, 0.4717, 0.8807], ["Mo", "2b", 0, 0.2198, 0.5], ["O", "2a", 0, 0.4807, 0], ["O", "4c", 0.0131, 0.4728, 0.7175], ["O", "4c", 0.0196, 0.4713, 0.5787], ["O", "4c", 0.0676, 0.966, 0.0992], ["O", "4c", 0.0686, 0.9689, 0.2388], ["O", "4c", 0.0682, 0.972, 0.8244], ["O", "4c", 0.0701, 0.9709, 0.5119], ["O", "4c", 0.0697, 0.9757, 0.9619], ["O", "4c", 0.0702, 0.9695, 0.3754], ["O", "4c", 0.0744, 0.9736, 0.6856], ["O", "4c", 0.1384, 0.4605, 0.2018], ["O", "4c", 0.1505, 0.4683, 0.4927], ["O", "4c", 0.1507, 0.4721, 0.9172], ["O", "4c", 0.1554, 0.4719, 0.6412], ["O", "4c", 0.1584, 0.4724, 0.78], ["O", "4c", 0.2056, 0.9718, 0.0218], ["O", "4c", 0.2055, 0.9678, 0.159], ["O", "4c", 0.2077, 0.9704, 0.4349], ["O", "4c", 0.2084, 0.9659, 0.2994], ["O", "4c", 0.2107, 0.9688, 0.583], ["O", "4c", 0.2128, 0.9718, 0.8849]], "relaxed_in": "r²SCAN", "starting_structure": "a guess, made by putting other elements into another crystal's structure, and relaxing or resizing it with learned potentials", "slab": {"atoms": 57, "thickness_A": 18.5, "surface_cell": {"a": 3.84, "b": 11.37, "gamma": 99.7}}}, "values": {"mean_surface_energy_J_per_m2": 1.0, "work_function_eV": [8.52, 6.17], "mean_tensile_surface_stress_averaged_over_directions_N_per_m": 0.4, "outer_atoms_move_out_from_slab_middle_A": [{"O": 0.2}, {"O": 0.07}]}, "ground_state": {"method": "r²SCAN", "program": "dft", "energy_above_hull_meV_per_atom": 23, "magnetic_order": "ferromagnetic", "kind_of_order_is_decided_in_this_method": false}, "notes_on_the_results": {"notes": ["Relaxing moves O atoms by up to 1.3 Å, so the values are of a face that has rearranged, and may no longer end as it was cut.", "Another cut of this face gives 0.85 J/m², as the mean of its two sides.", "The remaining notes are on the crystal's structure and ground state.", "The magnetic order is undecided, since a rougher run with opposed spins, which are slight within the atomic spheres, ended near or below parallel spins and wasn't followed up.", "The ground state's Fermi level lies about 0.3 eV below a gap of about 2.1 eV, with 1 hole between them for every 57 atoms. A functional without exact exchange, or a high symmetry, can spread out a carrier that the real crystal traps."]}, "run_times": {"this_property": ["The learned potential PET-OMat, first guess at the structure, which DFT may not use (57 atoms): 17 s on 4 vCPUs (Intel Xeon).", "The learned potential PET-OMat, screening and relaxations of candidate slabs, 4 runs: from 1.9 min (at most 96 atoms, 1 face) to 20 min (at most 175 atoms, 12 faces) on 16 vCPUs (AMD EPYC), summing to 28 min.", "r²SCAN relaxation in a fixed cell, 4 runs (spin-polarised, cell with vacuum): from 5.3 min (57 atoms, 20 k-points, 12 steps) to 18 min (114 atoms, 20 k-points, 10 steps) on 16 vCPUs (AMD EPYC), summing to 38 min.", "r²SCAN single point, 5 runs (spin-polarised): from 4.5 min (57 atoms, 45 k-points, cell with vacuum) to 11 min (57 atoms, 270 k-points) on 16 vCPUs (AMD EPYC), summing to 36 min.", "r²SCAN single point, 2 runs (57 atoms, spin-polarised): 8.9 min (360 k-points) and 9.3 min (300 k-points) on 32 vCPUs (AMD EPYC).", "r²SCAN single point with band energies (57 atoms, 75 k-points, bands at 26 k-points, spin-polarised, cell with vacuum): 5.3 min on 16 vCPUs (AMD EPYC).", "Together these used 38 vCPU-hours.", "These runs were for 4 cuts of its faces together."]}}